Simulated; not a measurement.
{"formula": "La6WO12", "space_group": "R-3", "property": "doping limits", "method": {"name": "r²SCAN supercells of the charged native defects, at one k-point, corrected for their size, and set against HSE06's band edges", "program": "VASP 6.6.1, with our DFT code for the band edges and the permittivity, and pydefect 0.10.1 for the correction", "known_error": "Where two crystals' limits differed by 0.75 eV or more, the one with the lower value had reached the higher measured carrier density in 26 of 26 p-type pairs, mostly against three oxides, and 36 of 47 n-type ones, and in wide gaps the limits can be too hopeful by 0.7 eV or more."}, "notes": ["The limits are from vacancies of La, W and O; the vacancy of a whole WO₆ ion; interstitial La, W and O; the antisites O on La, O on W, La on O, W on O, W on La and La on W. Net charges are in brackets, with any spin. With its electrons paired, each is taken at its usual charges, or, if it has none, at growing charges of both signs, up to one that is too great for it, and beyond 4 only as far as its ions' full charges lead. Unpaired electrons are tried where one of those states has a level for them. A listed state needn't be the defect's stable one anywhere in the gap, and at a high charge may include carriers that the host traps beside it. No molecular ion was calculated as an interstitial. The supercell has 57 atoms, and its images lie 9.9 Å apart. There, at one mean-value k-point, away from Γ, VASP relaxed 103 defect structures with PBEsol, and then, with r²SCAN, each defect's best at each charge that it held. A relaxation stops, often at its first step in the second functional, once it is predicted to gain under 4 meV more in the first or 8 meV in the second, and that gain is counted. One that runs out of steps may have up to 50 meV left. The size correction (after Kumagai and Oba) uses a static permittivity of 20 to 29 by axis.", "A limit is the Fermi level at which the first of these native defects costs nothing, and says nothing of whether a dopant dissolves or is shallow.", "The remaining notes are on the crystal's structure and ground state.", "In a wide-gap oxide of Ti, V, Nb, Ta, Mo or W, the gap in r²SCAN is typically 0 to 15% below the measured edge of absorption, by our tests."], "values": {"host_band_gap_eV": 4.57, "p_type_limit_above_valence_band_eV": 1.17, "n_type_limit_below_conduction_band_eV": 1.04, "growth_for_these_limits": "the best for each doping"}, "structure": {"cell": {"a": 10.305, "c": 9.935}, "sites": [["La", "18f", 0.0477, 0.7916, 0.6487], ["W", "3a", 0, 0, 0], ["O", "18f", 0.0372, 0.8095, 0.4045], ["O", "18f", 0.04, 0.8649, 0.8937]], "relaxed_in": "r²SCAN", "starting_structure": "a calculated one from the Alexandria database"}, "ground_state": {"method": "r²SCAN", "program": "our DFT code", "energy_above_hull_meV_per_atom": 0, "magnetic_order": "none"}, "notes_on_the_results": {"notes": ["Aligned by the mean electrostatic potential, HSE06's valence-band top lies 0.66 eV below r²SCAN's, and its conduction-band bottom 0.42 eV above r²SCAN's, whose gap is 3.49 eV with the supercell's settings. These values leave out spin–orbit coupling, which narrows the ground state's gap by 0.10 eV. HSE06 can make a gap this wide too narrow, and both limits too hopeful. In our tests the limits were up to 0.7 eV too hopeful in main-group oxides and nitrides, and the gaps fell shortest in salts, while those of titanates and a tantalate were about right. The chemical potentials are bounded by the crystal's competing phases, calculated in our DFT code with r²SCAN at 0 K, and by O₂ at 1000 K and 1 bar, with free energies from CODATA and the NIST-JANAF tables. Any lower form of its own formula is ignored.", "p-type limit: 1.17 eV, counted from the valence-band top into the gap. With the Fermi level there, the O vacancy (2+) costs nothing. This is in the growth that favours p-type doping most, with chemical potentials, counted from the elements at 0 K, of −7.56 eV for La, −8.03 eV for W and −1.10 eV for O, in equilibrium with O₂ gas at 1000 K and 1 bar and solid La₂O₃ from the Materials Project.", "In that growth, with the Fermi level at the valence-band top, the formation energies, in the order in which the donors would pin it, are −2.34 eV for the O vacancy (2+), −3.05 eV for W on La (3+), −5.69 eV for interstitial W (6+), −6.64 eV for W on O (8+), −3.23 eV for interstitial W (5+, spin 1/2), −4.08 eV for W on O (7+, spin 1/2), −1.64 eV for interstitial La (3+), −3.02 eV for the WO₆ vacancy (6+), −1.67 eV for La on O (5+), −1.41 eV for the WO₆ vacancy (5+, spin 1/2), −1.35 eV for W on O (6+), 0.36 eV for W on La (2+, spin 1/2), 0.91 eV for La on O (4+, spin 1/2), 1.44 eV for W on O (5+, spin 1/2), 1.41 eV for interstitial La (2+, spin 1/2), 4.03 eV for W on O (4+), 1.23 eV for the O vacancy (+, spin 1/2), 3.80 eV for La on O (3+), 6.75 eV for W on O (3+, spin 1/2), 7.02 eV for La on O (2+, spin 1/2), 9.70 eV for W on O (2+), 5.51 eV for O on La (+) and 10.91 eV for La on O (+). For a lower form of La on O (5+) there is only a rough estimate from PBEsol, by which it would pin the Fermi level later. Around the O vacancy (2+), its 4 nearest La (at first 2.33 to 2.44 Å away) move by 0.1 to 0.3 Å outwards, and its nearest O (at first 2.84 Å away) moves about 0.25 Å inwards.", "n-type limit: 1.04 eV, counted from the conduction-band bottom into the gap. With the Fermi level there, La on W (3−) costs nothing. This is in the growth that favours n-type doping most, with chemical potentials, counted from the elements at 0 K, of −3.82 eV for La, 0.00 eV for W and −3.64 eV for O, in equilibrium with elemental W and solid La₂WO₆ from the Materials Project.", "In that growth, with the Fermi level at the conduction-band bottom, the formation energies, in the order in which the acceptors would pin it, are −3.12 eV for La on W (3−), −1.36 eV for interstitial O (3−, spin 1/2), −0.91 eV for interstitial O (2−), −0.45 eV for the La vacancy (3−), −0.84 eV for the W vacancy (6−), −1.00 eV for O on W (8−), 0.43 eV for O on La (5−), 1.37 eV for O on W (7−, spin 1/2), 2.04 eV for the W vacancy (5−, spin 1/2), 2.72 eV for O on W (6−), 1.10 eV for La on W (2−, spin 1/2), 2.27 eV for O on La (4−, spin 1/2), 3.38 eV for W on O (4−), 5.34 eV for O on W (5−, spin 1/2), 3.40 eV for W on O (3−, spin 1/2), 3.66 eV for O on La (3−), 2.83 eV for the La vacancy (2−, spin 1/2), 7.38 eV for O on W (4−), 2.16 eV for interstitial O (−, spin 1/2), 6.18 eV for O on La (2−, spin 1/2), 9.73 eV for O on W (3−, spin 1/2), 6.81 eV for W on O (2−), 6.29 eV for W on O (−, spin 1/2), 12.77 eV for O on W (2−, spin 1), 8.89 eV for O on La (−), 9.43 eV for La on O (−) and 16.08 eV for O on W (−, spin 3/2). Where a defect costs more at a greater charge, by these energies it never takes that charge with the Fermi level in the gap. For a lower form of W on O (2−) there is only a rough estimate from PBEsol, by which it would pin the Fermi level later. La on W (3−) has 6 O at 2.39 Å, where W had 6 O at 1.95 Å.", "O on La (3+), O on La (2+), O on W (2+) and O on W (+) are left out, since each doesn't hold that charge here, and takes electrons from the valence band or from distant atoms. La on O (3−) and La on O (2−) are left out, since each doesn't hold that charge here, and gives electrons to the conduction band or to distant atoms. Whether a defect holds a charge was tested only in PBEsol or r²SCAN, so a state that is left out might be held with the Fermi level between r²SCAN's band edge and HSE06's. A hole or an electron in a wide orbital that is made of a band's own states is taken to move with that band's edge from r²SCAN to HSE06. The formation energies above include that change, which is 0.83 eV for La on O (−), 0.66 eV for La on W (2−, spin 1/2) and 0.83 eV for W on O (2−)."]}, "run_times": {"this_property": ["Our DFT code, r²SCAN single point (19 atoms, 54 k-points): 10 s on 4 vCPUs (AMD EPYC).", "Our DFT code, HSE06 single point with band energies (19 atoms, 3×3×3 k-mesh, bands at 3 k-points): 98 s on 16 vCPUs (AMD EPYC).", "Our DFT code, r²SCAN single point with band energies (19 atoms, 81 k-points, bands at 4 k-points): 17 s on 4 vCPUs (AMD EPYC).", "Our DFT code, r²SCAN DFPT Γ-point phonons, permittivity and Born charges with their ground state (19 atoms, 54 k-points, further k-points of its own for the field's response): 55 s on 16 vCPUs (AMD EPYC).", "pydefect, finite-size charge corrections, 156 runs: 2 to 5 s each on 4 vCPUs, summing to 7.0 min.", "Its runs, timed or not, include those on the perfect crystal, and any on an element, but not those behind its hull of competing phases."]}}